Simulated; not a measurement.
{"property": "the formation energy and dipole of a step, from a vicinal face", "crystal": "hcp Ru", "terrace": "(10-10)", "step": "the step along [-12-10]", "vicinal_face": "(20-21)", "PBEsol_sizes_ang": {"terraces' width": 8.47, "step's period": 2.69, "step's height": 2.33}, "series": ["The step along [-12-10] on Ru(10-10), by the terraces' width", "The step along [-12-10] between (10-10) terraces, on the (20-21) faces of hcp crystals, by the crystal"], "method": "Plane-wave PAW DFT in VASP 6.6.1, in r²SCAN+rVV10, PBEsol, RPBE and LDA, with the dataset Ru (made for PBE), a cutoff of 400 eV and 0.3 eV of first-order Methfessel–Paxton smearing, from which the energies are extrapolated to none. In rVV10, b is 11.95. PBEsol relaxed the atoms, keeping their symmetry, until no force passed 0.006 eV/Å, with rough real-space projectors and 33 k-points in the whole zone. Each method's energy is a single point on that structure, stretched to the method's own bulk lattice, on 175 k-points in PBEsol and as dense a mesh in the others. Each slab's energy includes a small correction for the truncation of its Ewald sum. The runs have no spin. There is no spin–orbit, zero-point or thermal term. No reconstruction was tried, though some real faces and edges have one.", "definitions": "A vicinal face is a regular staircase of terraces and steps, each one layer high. The step's energy is the face's energy less that of its terraces, for each period or length of step, so it includes the steps' interaction at this spacing. The terraces' part is read from a straight line through the energies of relaxed flat slabs of 3 to 11 layers, whose single points have 936 k-points, at as many Ru atoms for the area projected on the terrace. That fit, and the mean that gives the terrace's work function, weight the thicker slabs more. A layer is a close pair of atomic planes, and the terrace ends in a whole pair. The edge can end at different rows of atoms, and 2 such endings are given, from the lowest in PBEsol up. The dipole is the fall in the work function from the flat terrace's, times the face's area for each period of step and the vacuum's permittivity, and is positive with its positive end outward. Each slab was cut from the bulk crystal with a centre of inversion, so that its two faces are alike, and no atom is held. Lengths are in Å, and atoms are listed from the outermost in. Neighbours are those within 3.15 Å as cut. An atom's move and the mean change in its distances to them are from the slab as cut. Its d centre is the mean energy of its filled d states, relative to the Fermi level.", "known_errors": "This method missed our check against 13 measured step energies, some of which are free energies at high temperature. r²SCAN+rVV10's median error was 17% (PBEsol 11%, LDA 14%, RPBE 41%), within our mark of 20%, but only 61% of clearly different pairs came in the right order, where we asked for 80%. Its eight values on Cu, Ag, Pt and Pb were all within 20%, and two on TiN(100) within 31%. On Nb(110) it was five times the measured value, whose surface probably held oxygen. Its dipoles were 28% under the measured one on Cu(111), and 76% under on Pt(111). In PBEsol tests, steps' energies on Cu(111), Cu(100), Ru(0001), Mo(110) and Ir(111) stayed within ±1.5% in slabs 16 to 24 Å thick. Al's were up to 17% higher at 18 Å than at 24 Å with a denser k-mesh and wider smearing, and their dipoles were up to 3.5 times as large, or of the other sign. From 24 to 36 Å, four of Al's then stayed within ±3%, though their dipoles still moved by 10 to 28%. One on Ir(110) varied by ±9% from 18 to 30 Å, one on Pb(100) by ±10% from 18 to 24 Å, and one on Pb(111) by ±13% from 18 to 36 Å. On wide terraces of Cu and Ag, a k-mesh 1.7 times as dense each way moved them by 1 to 3%. Relaxing in each method moved those on Cu, Ru, Mo and TiN(100) by at most 0.5%. None of 13 steps found a lower structure when shaken in a cell twice as long.", "endings": [{"ending": "the first, in which the atom with fewest neighbours is Ru, with 8", "step_energy_meV_per_period": {"r²SCAN+rVV10": 297, "PBEsol": 275, "RPBE": 224, "LDA": 288}, "step_energy_meV_per_ang": {"r²SCAN+rVV10": 109.9, "PBEsol": 102.5, "RPBE": 82.2, "LDA": 107.6}, "agreement": "The methods agree on its sign, and their range is 27% of their mean.", "changes_in_PBEsol's_energy_per_period_in_numerical_checks": {"a slab about 13 Å thick in place of 18": "-11 meV (4%)", "a k-mesh about 1.25 times as coarse each way": "+5 meV (2%)", "the two flat slabs of the nearest thicknesses in place of the line through all": "+9 meV (3%)"}, "trial_with_spin": "In r²SCAN+rVV10, on the relaxation's k-mesh and begun with 1 μB on each transition-metal atom, the thinner slab kept no moment over 0.05 μB.", "vicinal_face's_surface_energy_J_per_m2": {"r²SCAN+rVV10": 3.62, "PBEsol": 3.466, "RPBE": 2.764, "LDA": 3.64}, "vicinal_face's_work_function_eV": {"r²SCAN+rVV10": 4.94, "PBEsol": 4.96, "RPBE": 4.66, "LDA": 5.2}, "step_dipole_debye_per_period": {"r²SCAN+rVV10": -0.049, "PBEsol": -0.043, "RPBE": -0.04, "LDA": -0.041}, "change_in_PBEsol's_dipole_on_the_thinner_slab": "+0.003 debye (8%)", "in_PBEsol": {"missing_neighbours_per_period_beyond_the_terraces'": 1.0, "estimate_from_the_terrace's_energy_and_square_roots_of_neighbour_counts_meV_per_period": 418, "fall_in_the_step's_energy_by_relaxation_meV_per_period": 40, "slab": {"face": "(20-21)", "atoms": {"Ru": 30}, "thickness_in_the_terrace's_layers": 7.5, "cell_ang": [[2.687, 0.0, 0.0], [1.343, 8.784, 0.0], [0.0, 0.0, 27.9]], "upper_face's_atoms_that_lack_neighbours": ["Ru at 2.69 5.54 21.78; 8 neighbours; moved by +0.00 +0.03 -0.11; bonds -1.5%; d centre -2.61 eV", "Ru at 1.34 7.73 21.60; 8 neighbours; moved by +0.00 -0.02 -0.11; bonds -1.8%; d centre -2.68 eV", "Ru at 2.69 1.44 20.73; 9 neighbours; moved by +0.00 +0.02 -0.05; bonds -0.9%; d centre -2.77 eV", "Ru at 1.34 3.65 20.57; 10 neighbours; moved by +0.00 -0.02 -0.02; bonds -0.5%; d centre -2.98 eV"]}}}, {"ending": "the second, in which the atom with fewest neighbours is Ru, with 6", "step_energy_meV_per_period": {"r²SCAN+rVV10": 757, "PBEsol": 783, "RPBE": 609, "LDA": 829}, "step_energy_meV_per_ang": {"r²SCAN+rVV10": 280.5, "PBEsol": 291.6, "RPBE": 223.2, "LDA": 309.8}, "agreement": "The methods agree on its sign, and their range is 30% of their mean.", "changes_in_PBEsol's_energy_per_period_in_numerical_checks": {"a slab about 13 Å thick in place of 18": "-4 meV (0%)", "a k-mesh about 1.25 times as coarse each way": "+3 meV (0%)", "the two flat slabs of the nearest thicknesses in place of the line through all": "+9 meV (1%)"}, "trial_with_spin": "In r²SCAN+rVV10, on the relaxation's k-mesh and begun with 1 μB on each transition-metal atom, the thinner slab kept up to 0.23 μB on an atom, and changed in energy by -2 meV for each period of step, with its terrace and all that lies beneath.", "vicinal_face's_surface_energy_J_per_m2": {"r²SCAN+rVV10": 3.93, "PBEsol": 3.811, "RPBE": 3.018, "LDA": 4.01}, "vicinal_face's_work_function_eV": {"r²SCAN+rVV10": 4.38, "PBEsol": 4.43, "RPBE": 4.16, "LDA": 4.69}, "step_dipole_debye_per_period": {"r²SCAN+rVV10": 0.303, "PBEsol": 0.292, "RPBE": 0.284, "LDA": 0.278}, "change_in_PBEsol's_dipole_on_the_thinner_slab": "-0.005 debye (2%)", "in_PBEsol": {"missing_neighbours_per_period_beyond_the_terraces'": 3.0, "estimate_from_the_terrace's_energy_and_square_roots_of_neighbour_counts_meV_per_period": 1356, "fall_in_the_step's_energy_by_relaxation_meV_per_period": 281, "slab": {"face": "(20-21)", "atoms": {"Ru": 30}, "thickness_in_the_terrace's_layers": 7.5, "cell_ang": [[2.687, 0.0, 0.0], [1.343, 8.784, 0.0], [0.0, 0.0, 29.0]], "upper_face's_atoms_that_lack_neighbours": ["Ru at 2.69 7.54 22.78; 6 neighbours; moved by +0.00 +0.00 -0.23; bonds -4.0%; d centre -2.45 eV", "Ru at 2.69 3.48 21.77; 8 neighbours; moved by +0.00 +0.02 -0.11; bonds -1.3%; d centre -2.63 eV", "Ru at 1.34 5.74 21.69; 10 neighbours; moved by +0.00 +0.03 -0.01; bonds -1.2%; d centre -3.17 eV", "Ru at 1.34 8.17 20.77; 11 neighbours; moved by +0.00 +0.01 +0.00; bonds -1.3%; d centre -3.38 eV", "Ru at 1.34 1.60 20.58; 10 neighbours; moved by +0.00 -0.02 +0.01; bonds -0.4%; d centre -2.99 eV"]}}}], "terrace's_surface_energy_J_per_m2": {"r²SCAN+rVV10": 3.547, "PBEsol": 3.401, "RPBE": 2.714, "LDA": 3.57}, "terrace's_work_function_eV": {"r²SCAN+rVV10": 4.86, "PBEsol": 4.89, "RPBE": 4.6, "LDA": 5.14}, "bulk_lattices_ang": {"r²SCAN+rVV10": {"a": 2.701, "c": 4.253}, "PBEsol": {"a": 2.687, "c": 4.235}, "RPBE": {"a": 2.728, "c": 4.299}, "LDA": {"a": 2.675, "c": 4.219}}, "run_times": ["r²SCAN+rVV10 fit of a bulk lattice, in VASP (2 atoms): 517 s on 16 vCPUs (AMD EPYC).", "PBEsol fit of a bulk lattice, in VASP (2 atoms): 189 s on 16 vCPUs (AMD EPYC).", "RPBE fit of a bulk lattice, in VASP (2 atoms): 158 s on 16 vCPUs (AMD EPYC).", "LDA fit of a bulk lattice, in VASP (2 atoms): 156 s on 16 vCPUs (AMD EPYC).", "PBEsol relaxation of a slab, in VASP, 13 runs (6 to 30 atoms): 118 to 2,044 s each on 16 vCPUs (AMD EPYC).", "r²SCAN+rVV10 single point of a slab, in VASP, 15 runs (6 to 30 atoms): 207 to 4,552 s each on 16 vCPUs (AMD EPYC, Intel Xeon).", "PBEsol single point of a slab, in VASP, 15 runs (6 to 30 atoms): 111 to 2,031 s each on 16 vCPUs (AMD EPYC, Intel Xeon).", "RPBE single point of a slab, in VASP, 11 runs (6 to 30 atoms): 86 to 2,739 s each on 16 vCPUs (AMD EPYC).", "LDA single point of a slab, in VASP, 11 runs (6 to 30 atoms): 124 to 2,633 s each on 16 vCPUs (AMD EPYC, Intel Xeon)."]}